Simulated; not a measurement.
{"formula": "InAs", "space_group": "F-43m", "property": "a dopant's or impurity's charge states, levels and formation energy", "of": {"defect": "C on In's site"}, "series": ["Guests on In's site in InAs (F-43m)", "C on In's site in different crystals"], "results": {"r²SCAN+rVV10": {"method": {"name": "r²SCAN+rVV10 supercell at one k-point, searched from several starting structures in PBEsol, corrected for its size, and set against HSE06's band edges, with the energies of the states that are stable or nearly so from a larger supercell of 128 atoms at four k-points", "program": "VASP 6.6.1 for the supercells and the alignment of the band edges, and our DFT code for the host's permittivities, gap in HSE06 and competing phases, with our own scripts for the search, the relaxations and the size correction", "known_error": "As it's run here, 16 levels of single donors were 0.12 eV from measured ones on average, or 39% of their mean depth. It gave no value for 4 more, which may be the harder ones. For impurities of all sorts it missed our pass mark in Ge, since it lacked over a fifth of the levels and it often mistook the change from one guest to another: 29 levels were 24% of the gap off on average, and mostly too high. The tests of the method as it's run here weren't blind: the calculation, and our rules for which values count, were refined after results on those cases had been seen, though nothing was fitted to them. With earlier builds and no larger supercell, a blind test missed our pass mark on 20 donors, whose depths were 0.15 eV from measured ones on average (75% of the mean depth). Formation energies were checked only for 8 interstitial 3d metals in Si, and were 0.43 eV (16%) from measured ones on average, and mostly too low.", "formation_energies": "They are VASP's, all raised by 0.04 eV, which is our DFT code's difference from it on single points at a charge of +1, each with its own elements. That is because VASP's PAW files here are lighter."}, "values": {"host_band_gap_in_HSE06_eV": 0.43, "stable_charges": null, "transition_levels": [{"charges": "+1/0", "above_valence_band_eV": null, "below_conduction_band_eV": null}], "formation_energy_with_fermi_level_at_valence_band_top_eV": {"+1": null, "0": null}, "formation_energy_with_fermi_level_in_mid_gap_eV": null, "growth_for_these_energies": {"favours_the_defect": "most", "chemical_potentials_from_elements_at_0_K_eV": {"C": 0.0, "In": -0.72}, "in_equilibrium_with": ["elemental As", "elemental C"]}}, "bader_charges": {"method": "Bader's partition of r²SCAN+rVV10's density in our DFT code, on VASP's structures and spins, in units of e. They are usually much smaller than formal charges.", "by_the_cell's_charge": {"+1": {"guest": -0.77, "atom_that_it_replaces": 0.84, "nearest_neighbours": [{"element": "As", "count": 4, "mean_charge": -0.32, "in_the_perfect_crystal": -0.84}]}}}, "second_code": {"method": "Our DFT code repeated the stable states in r²SCAN+rVV10 as single points on VASP's structures and spins, with its own PAW files and its own energies of the elements. It then searched each for a lower electronic state, with the spin free and the atoms held. The structures, the band edges, any change in a larger supercell and any hydrogen-like estimate are taken from the first calculation, so those aren't checked.", "search_by_charge": {"+1": "It found no state more than 0.05 eV lower."}}}, "HSE06": {"method": {"name": "HSE06 supercell at one k-point, with the atoms relaxed from where r²SCAN+rVV10 left them after a search in PBEsol, and corrected for its size, with r²SCAN+rVV10's changes of energy in a larger supercell of 128 atoms at four k-points", "program": "Our DFT code, after the semilocal runs in VASP 6.6.1, with our own scripts for the search, the relaxations and the size correction", "known_error": "As it's run here, 19 levels of single donors were 0.10 eV from measured ones on average, or 32% of their mean depth. It gave no value for 1 more, which may be the harder ones. For impurities of all sorts it missed our pass mark in Ge, since it lacked over a fifth of the levels and it often mistook the change from one guest to another: 30 levels were 24% of the gap off on average, and mostly too high. The tests of the method as it's run here weren't blind: the calculation, and our rules for which values count, were refined after results on those cases had been seen, though nothing was fitted to them. With an earlier build of VASP, no larger supercell and the atoms held, a blind test missed our pass mark on 20 donors, whose depths were 0.13 eV from measured ones on average (59% of the mean depth)."}, "values": {"host_band_gap_eV": 0.43, "stable_charges": [1, 0], "further_charges_may_be_stable": true, "transition_levels": [{"charges": "+1/0", "above_valence_band_eV": null, "below_conduction_band_eV": null}]}}, "DD-RSH-CAM": {"method": {"name": "DD-RSH-CAM supercell at one k-point, with the atoms relaxed from where r²SCAN+rVV10 left them after a search in PBEsol, and corrected for its size, with r²SCAN+rVV10's changes of energy in a larger supercell of 128 atoms at four k-points", "program": "Our DFT code, after the semilocal runs in VASP 6.6.1, with our own scripts for the search, the relaxations and the size correction", "known_error": "As it's run here, 20 levels of single donors were 0.15 eV from measured ones on average, or 50% of their mean depth, and mostly too deep. For impurities of all sorts it missed our pass mark in Ge, since it lacked over a fifth of the levels and it often mistook the change from one guest to another: 30 levels were 23% of the gap off on average, and mostly too high. The tests of the method as it's run here weren't blind: the calculation, and our rules for which values count, were refined after results on those cases had been seen, though nothing was fitted to them. With an earlier build of VASP, no larger supercell and the atoms held, a blind test missed our pass mark on 17 donors, whose depths were 0.19 eV from measured ones on average (79% of the mean depth)."}, "values": {"host_band_gap_eV": 0.53, "stable_charges": [1, 0], "further_charges_may_be_stable": true, "transition_levels": [{"charges": "+1/0", "above_valence_band_eV": null, "below_conduction_band_eV": null}]}}}, "agreement": "The functionals HSE06 and DD-RSH-CAM agree that this defect can turn positive (a donor level), and that it is stable at a charge of +1 and 0. A level counts here however deep it is, and needn't dope the crystal. Further charges may be stable in each. The defect has no settled list of charges in r²SCAN+rVV10. No level has a value in two of them. Levels that aren't settled in r²SCAN+rVV10, HSE06 and DD-RSH-CAM are left out of this comparison, and may differ more. These results aren't independent: the hybrids start from r²SCAN+rVV10's structures and spins, or from each other's, and try no other charge, and r²SCAN+rVV10 takes HSE06's band edges.", "explaining_quantities": {"about": "These are for the first supercell, and the charges that came out stable, except those whose energy is only an estimate. Each functional relaxes from the last one's structure, and stops once it's predicted to gain under 8 meV more (16 in r²SCAN, after its first step), so distances may be a few hundredths of an Å off its own minimum, or still the last one's. One k-point can split bonds that should be equal, by as much as 6% for a soft centre in a narrow gap, and so a splitting of that size doesn't show a real distortion. A guest's move off its site may be false too. Orbitals are Kohn–Sham ones at the supercell's one k-point, which misses the band edges, and count from that functional's own valence-band top with no correction for the cell's charge, so they aren't transition levels. The nearest atoms needn't all be bonded.", "host_band_edges_on_r²SCAN+rVV10's_structure_with_the_mean_potentials_aligned": {"r²SCAN+rVV10": {"valence_band_top_eV": 0.0, "conduction_band_bottom_eV": 0.13}, "HSE06": {"valence_band_top_eV": -0.16, "conduction_band_bottom_eV": 0.26}}, "host_static_permittivity_in_HSE06_principal_values": [14.7, 14.7, 14.7], "r²SCAN+rVV10": {"moments_and_shares": "within VASP's atomic spheres", "nearest_atoms_of_the_replaced_atom_Å": {"As": [2.63, 2.63, 2.64, 2.64]}, "by_charge": {"+1": {"is_settled": false, "no_atom_moved_in_this_functional": true, "nearest_atoms_Å": {"As": [2.11, 2.11, 2.14, 2.14]}, "guest_off_its_site_Å": 0.06, "largest_move_of_a_host_atom_Å": 0.53, "the_cell's_moment_μB": 0, "highest_filled_orbital": {"eV": -0.14, "percent_on_the_guest": 0}, "lowest_empty_orbital": {"eV": 0.5, "percent_on_the_guest": 15}}}}, "HSE06": {"moments_and_shares": "Hirshfeld's and Voronoi's, in our DFT code", "nearest_atoms_of_the_replaced_atom_Å": {"As": [2.63, 2.63, 2.64, 2.64]}, "by_charge": {"+1": {"is_settled": false, "nearest_atoms_Å": {"As": [2.11, 2.11, 2.14, 2.14]}, "guest_off_its_site_Å": 0.04, "largest_move_of_a_host_atom_Å": 0.52, "the_cell's_moment_μB": 0, "highest_filled_orbital": {"eV": -0.21, "percent_on_the_guest": 1}, "lowest_empty_orbital": {"eV": 0.97, "percent_on_the_guest": 11}}}}, "DD-RSH-CAM": {"moments_and_shares": "Hirshfeld's and Voronoi's, in our DFT code", "nearest_atoms_of_the_replaced_atom_Å": {"As": [2.63, 2.63, 2.64, 2.64]}, "by_charge": {"+1": {"is_settled": false, "nearest_atoms_Å": {"As": [2.11, 2.11, 2.14, 2.14]}, "guest_off_its_site_Å": 0.04, "largest_move_of_a_host_atom_Å": 0.53, "the_cell's_moment_μB": 0, "highest_filled_orbital": {"eV": -0.19, "percent_on_the_guest": 1}, "lowest_empty_orbital": {"eV": 0.95, "percent_on_the_guest": 10}}}}}, "structure": {"host": {"relaxed_in": "r²SCAN+rVV10", "relaxed_by": "our DFT code", "cell": {"a": 6.082}, "sites": [["In", "4a", 0, 0, 0], ["As", "4c", 0.25, 0.25, 0.25]], "starting_structure": "a measured one from the Crystallography Open Database"}, "defect_in_r²SCAN+rVV10": {"supercell_vectors_Å": [[9.123, 0.0, -9.123], [0.0, 9.123, -9.123], [9.123, 9.123, 0.0]], "the_16_nearest_atoms_from_the_guest_by_charge_Å": {"+1, not settled": [["As", 1.25, -1.17, -1.24], ["As", -1.25, -1.17, 1.24], ["As", 1.21, 1.28, 1.21], ["As", -1.21, 1.28, -1.21], ["In", -0.02, -2.91, -2.97], ["In", -2.98, -2.92, -0.03], ["In", 0.03, -2.91, 2.99], ["In", 2.99, -2.92, 0.04], ["In", -2.96, 0.05, -2.97], ["In", 2.96, 0.05, 2.97], ["In", 2.98, 0.12, -2.97], ["In", -2.98, 0.12, 2.98], ["In", -2.96, 3.02, 0.05], ["In", 0.05, 3.03, -2.96], ["In", 2.96, 3.03, -0.04], ["In", -0.04, 3.03, 2.97]]}}}, "notes": {"on all the methods": ["Charges from +1 to −3 were calculated, in a supercell of 54 atoms whose images lie 12.9 Å apart. There, at one mean-value k-point, away from Γ, VASP relaxed 51 defect structures with PBEsol, and then, with r²SCAN+rVV10, the best at each charge that the defect held. A relaxation stops, often at its first step in the second functional, once it is predicted to gain under 4 meV more in the first or 8 meV in the second (16 after its first step), and that gain is counted. One that runs out of steps may have up to 50 meV left. The size correction (after Kumagai and Oba) uses a static permittivity of 14.7, from our DFT code's perturbation theory with HSE06. Of the structures in PBEsol, 28 began from random distortions, at charges of +1, 0 and −1. Where PBEsol left other forms near the best there, the lowest few were relaxed in r²SCAN+rVV10 too. Last, three in PBEsol began from the best structure of a nearby charge. That stage found no clearly lower state that is counted.", "At a charge of +1, it has 4 As at 2.11 to 2.14 Å, where In had 4 As at 2.63 Å.", "Only the nearest neighbours are listed, so longer bonds may be left out.", "Every value leaves out spin–orbit coupling, which in r²SCAN+rVV10 narrows the host's gap by 0.11 eV (80%).", "The host was relaxed with its symmetry kept. On a coarser k-mesh that both codes took, VASP's gap with the supercell's PAW files differs from our DFT code's in HSE06 by −0.006 eV (−1.5%), and in DD-RSH-CAM by −0.042 eV (−7.8%). The conduction-band bottom is set by our DFT code's gap, so depths below it from VASP's cells would change by as much against VASP's own.", "DD-RSH-CAM's share of exact exchange comes from the electronic permittivity in HSE06, since r²SCAN nearly closes the gap, and wasn't made self-consistent. Fitted to the screening in the random-phase approximation on r²SCAN's bands, its inverse range is 1.17 Å⁻¹.", "Spin–orbit coupling closes the host's gap in r²SCAN, or nearly does, and may invert its bands, so that gap's change may understate how far the edges move.", "The search can still miss a lower structure. In 91 settled defects of a random sample, twelve further random starting structures at each charge that they held lowered the least energy at some Fermi level by over 0.1 eV in 11, in r²SCAN's first supercell. The median of those falls was 0.4 eV (17% of the gap), and the largest 1.9 eV. Counting unstable charges too, 27 of 424 states fell by over 0.1 eV. This record's values include no such further random structures.", "To scale any error here, 0.1 eV is 23% of this crystal's gap in HSE06. The tests and other runs of ours that the methods' notes cite mostly used earlier builds of the programs."], "on r²SCAN+rVV10": ["Aligned by the mean electrostatic potential, HSE06's valence-band top lies 0.16 eV below r²SCAN+rVV10's, and its conduction-band bottom 0.14 eV above r²SCAN+rVV10's, whose gap is 0.13 eV with the supercell's settings. Unless it is said below, a deep level stays put while those edges move, so its depth changes by that edge's shift.", "With r²SCAN+rVV10, VASP also relaxed the states that are stable or nearly so in a larger supercell, of 128 atoms whose images lie 17.2 Å apart, and corrected them likewise. That changed their energies by −0.32 eV at +1 and −0.08 eV at 0. In that cell they and the perfect crystal were last relaxed with four k-points in place of one, which by itself changed their energies by up to 0.05 eV. The results include those changes, while the structures are the first cell's. Any other charge takes the change of the nearest one that was repeated. Counting from the valence-band top, the first cell alone gave (+1/0) not settled. A still larger cell might move the formation energy by up to as much again, either way.", "The level (+1/0) isn't settled: at a charge of 0, no sure result came of the search for a distortion that traps its electron. It isn't known whether the defect can turn negative. It isn't clear whether one of its orbitals shifts with a band edge from r²SCAN to HSE06, which leaves its formation energy unsettled.", "These further numbers aren't settled. By r²SCAN+rVV10's own states, at +1, 0, −1, −2 and −3, (+1/0) lies 0.31 eV inside the conduction band.", "These numbers aren't settled, and are only for information. The charges that came out stable are +1 and 0. With the Fermi level at the valence-band top, the formation energy came out at 3.94 eV at a charge of +1 and 4.36 eV or less at 0. A bound isn't a run's energy, but that of the next charge with a weakly bound carrier added. In mid-gap the formation energy came out at 4.15 eV.", "With the Fermi level at the valence-band top, the formation energy is 5.46 eV at a charge of −1, 6.80 eV at −2 and 8.60 eV at −3. By these runs those charges are never stable, and in a larger cell the defect may not keep them.", "The chemical potentials rest on energies at 0 K in r²SCAN+rVV10, by our DFT code, of the elements, the host and any competing phases, each relaxed within its symmetry and searched for lower magnetic states in small cells. Those phases were picked from lists of known and predicted crystals by earlier calculations and learned potentials' estimates, so one may have been missed. Unmeasured cells that seem to be only the host with a little of the guest weren't counted."], "on HSE06": ["Our DFT code then relaxed the perfect cell and five of the defect's structures in HSE06, on the same lattice but without dispersion forces. The perfect cell's atoms hardly moved. The valence-band top is the perfect cell's highest level, moved by HSE06's step from its k-point to the true top, and the gap of 0.4 eV is HSE06's by our DFT code.", "At each structure's end our DFT code searched for a lower electronic state, with the net spin free. The atoms were held in that search, so it can miss a state that is lower only once they have moved. For the states that count it found none more than 0.03 eV lower.", "With r²SCAN+rVV10, VASP also relaxed the states that are stable or nearly so in a larger supercell, of 128 atoms whose images lie 17.2 Å apart, and corrected them likewise. That changed their energies by −0.32 eV at +1 and −0.08 eV at 0. In that cell they and the perfect crystal were last relaxed with four k-points in place of one, which by itself changed their energies by up to 0.05 eV. HSE06 wasn't run in that cell, and its energies at those charges are given the same changes. Any other charge takes the change of the nearest one that was repeated.", "As the Fermi level rises through the gap, the defect's charge goes from +1 to 0. (+1/0) isn't settled: at a charge of 0, no sure result came of the search for a distortion that traps its electron. It isn't known whether the defect can turn negative.", "Counting from the valence-band top, the study from r²SCAN+rVV10's energies, in the same gap, has (+1/0) not settled.", "The defect's own relaxation in HSE06 gained 0.01 eV at +1, 0.00 eV at 0, 0.00 eV at −1, 0.01 eV at −2 and 0.01 eV at −3.", "These further numbers aren't settled. By HSE06's own states, at +1, 0, −1, −2 and −3, (+1/0) lies 0.45 eV inside the conduction band."], "on DD-RSH-CAM": ["Our DFT code then relaxed the perfect cell and five of the defect's structures in DD-RSH-CAM, on the same lattice but without dispersion forces. The perfect cell's atoms hardly moved. The valence-band top is the perfect cell's highest level, moved by DD-RSH-CAM's step from its k-point to the true top, and the gap of 0.5 eV is DD-RSH-CAM's by our DFT code. DD-RSH-CAM's share of exact exchange falls from 100% at short range to 8% at long range, which is the inverse of the crystal's electronic permittivity, and is half way between at 0.4 Å.", "At each structure's end our DFT code searched for a lower electronic state, with the net spin free. The atoms were held in that search, so it can miss a state that is lower only once they have moved. For the states that count it found none more than 0.03 eV lower.", "With r²SCAN+rVV10, VASP also relaxed the states that are stable or nearly so in a larger supercell, of 128 atoms whose images lie 17.2 Å apart, and corrected them likewise. That changed their energies by −0.32 eV at +1 and −0.08 eV at 0. In that cell they and the perfect crystal were last relaxed with four k-points in place of one, which by itself changed their energies by up to 0.05 eV. DD-RSH-CAM wasn't run in that cell, and its energies at those charges are given the same changes. Any other charge takes the change of the nearest one that was repeated.", "As the Fermi level rises through the gap, the defect's charge goes from +1 to 0. (+1/0) isn't settled: at a charge of 0, no sure result came of the search for a distortion that traps its electron. It isn't known whether the defect can turn negative.", "Counting from the valence-band top, the study from r²SCAN+rVV10's energies, in HSE06's gap of 0.4 eV, has (+1/0) not settled.", "The defect's own relaxation in DD-RSH-CAM gained 0.00 eV at +1, 0.00 eV at 0, 0.01 eV at −1, 0.01 eV at −2 and 0.01 eV at −3.", "These further numbers aren't settled. By DD-RSH-CAM's own states, at +1, 0, −1, −2 and −3, (+1/0) lies 0.30 eV inside the conduction band."]}, "run_times": ["HSE06 single point, with a search for lower states, in our DFT code (54 atoms): 21 s on one H200.", "HSE06 relaxation, with a search for lower states, in our DFT code, 6 runs (54 atoms): 11 to 32 s each on one H200.", "HSE06 band edges of the host in our DFT code (2 atoms): 5 s on 16 vCPUs (AMD EPYC).", "DD-RSH-CAM single point, with a search for lower states, in our DFT code (54 atoms): 18 s on one H200.", "DD-RSH-CAM relaxation, with a search for lower states, in our DFT code, 6 runs (54 atoms): 12 to 36 s each on one H200.", "DD-RSH-CAM band edges of the host in our DFT code (2 atoms): 7 s on 16 vCPUs (AMD EPYC).", "HSE06 single point of a reference in our DFT code, 2 runs (1 to 4 atoms): 16 to 20 s each on 8 vCPUs (AMD EPYC).", "r²SCAN+rVV10 single point, with a search for lower states, in our DFT code, 2 runs (54 atoms): 41 to 46 s each on 8 vCPUs (AMD EPYC).", "r²SCAN+rVV10 single point of a reference in our DFT code, 2 runs (1 to 4 atoms): 3 to 4 s each on 8 vCPUs (AMD EPYC)."]}